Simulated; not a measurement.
{"formula": "HfRu6Al5", "space_group": "Immm", "property": "plasma frequency and Fermi velocity", "method": {"name": "r²SCAN", "program": "The DFT code and BoltzTraP2 26.3.1", "known_error": "In our tests on 28 metals, its plasma frequencies missed the measured ones by 13% in the median and were mostly too high, most of all in the magnets Fe and FeSn, at 1.7 and 2.6 times the measured."}, "notes": ["BoltzTraP2 interpolated the bands from 1331 irreducible k-points. The sums over the Fermi surface are at 300 K, without spin–orbit coupling. The plasma frequency is Drude's, unscreened. All electrons are taken to have one mean free path λ, which isn't calculated. Correlations that make electrons heavier are left out."], "values": {"plasma_frequency_eV": 4.47, "rms_fermi_velocity_1e5_m_per_s": 3.66, "resistivity_times_mean_free_path_1e-16_ohm_m2": 10.2, "lowest_plasma_frequency_eV": 3.9, "highest_plasma_frequency_eV": 4.85, "resistivity_times_mean_free_path_along_best_axis_1e-16_ohm_m2": 9.25, "resistivity_times_mean_free_path_along_worst_axis_1e-16_ohm_m2": 12.4}, "structure": {"cell": {"a": 4.291, "b": 6.062, "c": 12.826}, "sites": [["Hf", "2a", 0, 0, 0], ["Ru", "4h", 0, 0.237, 0.5], ["Ru", "8l", 0, 0.2566, 0.1708], ["Al", "2d", 0.5, 0, 0.5], ["Al", "4i", 0, 0, 0.3312], ["Al", "4j", 0.5, 0, 0.1644]], "relaxed_in": "r²SCAN", "starting_structure": "a calculated one from the Alexandria database"}, "ground_state": {"method": "r²SCAN", "program": "dft", "energy_above_hull_meV_per_atom": 0, "magnetic_order": "none"}, "notes_on_the_results": {"notes": ["The plasma frequency is 4.85 eV along a, 4.61 along b and 3.90 along c, with a root mean square of 4.47. On their own k-mesh, these sums have 0.80 states per eV and atom at the Fermi level.", "The resistivity times λ is 9.25 × 10⁻¹⁶ Ω m² along b, 9.39 along a and 12.4 along c, with a harmonic mean of 10.2."]}, "run_times": {"this_property": ["r²SCAN single point with band energies, 8 runs (12 atoms, 243 k-points): from 9 s (bands at 93 k-points) to 22 s (bands at 320 k-points) on 16 vCPUs (AMD EPYC), summing to 2.0 min.", "BoltzTraP2, band interpolation and Boltzmann transport, 4 runs (12 atoms): from 6 s (8 bands, 93 irreducible k-points) to 20 s (10 bands, 1,331 irreducible k-points) on 4 vCPUs (AMD EPYC), summing to 42 s.", "Together these used 36 vCPU-minutes."]}}